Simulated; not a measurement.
{"formula": "CsAgAlF6", "space_group": "Pnma", "property": "infrared spectrum", "method": {"name": "r²SCAN, from the harmonic vibrations at Γ and the Born charges, with those charges from Berry phases, and with the electronic permittivity in HSE06", "program": "dft", "known_error": "In our tests of r²SCAN on 200 measured infrared and Raman lines of 41 crystals, half of the frequencies were within 1.6% and nine in ten within 7%, soft ones worst, but no intensity was compared with a measurement; none of those tests was on a magnet."}, "notes": ["In our tests HSE06's electronic permittivity was 5% below the measured one in MnO, and 7 to 25% below PBEsol+U's in four oxides.", "By symmetry, the optical modes are 14Ag + 10B1g + 14B2g + 10B3g, seen in Raman spectra alone; 16B1u + 12B2u + 16B3u, seen in infrared spectra alone; and 13Au, seen in neither.", "Only a few kinds of bond are examined in naming a mode's motion, so it may also stretch others.", "The lines are at their harmonic, transverse frequencies, and a negative one is imaginary. Stability away from Γ wasn't calculated. Intensities are areas, averaged over directions and for a mole of the formula as it's written. A relative one has the largest as 100, and is null where symmetry forbids the line. Brackets give the direction of the field that is absorbed. Only the main shares of the kinetic energy are given.", "The remaining notes are on the crystal's structure and ground state.", "r²SCAN can choose the wrong magnetic order, or give one to a crystal that really has none."], "caution": "Some of these results are doubtful; see the notes after them.", "values": {"infrared_active_lines": 44, "strongest_line_cm-1": null, "as_calculated_for_the_unstable_structure": {"strongest_line_cm-1": 582, "its_intensity_km_per_mol": 589, "total_intensity_km_per_mol": 2644, "highest_polar_longitudinal_frequency_cm-1": 672, "lines": [{"frequency_cm-1": -43, "symmetry": "Au", "relative_intensity": null, "raman_active": false, "kinetic_energy": "F 77%, Al 20%"}, {"frequency_cm-1": 37, "symmetry": "B2g", "relative_intensity": null, "raman_active": true, "kinetic_energy": "Cs 62%, F 20%, Ag 18%"}, {"frequency_cm-1": 39, "symmetry": "B3g", "relative_intensity": null, "raman_active": true, "kinetic_energy": "Cs 67%, F 32%"}, {"frequency_cm-1": 42, "symmetry": "Ag", "relative_intensity": null, "raman_active": true, "kinetic_energy": "Cs 60%, F 23%, Ag 17%"}, {"frequency_cm-1": 46, "symmetry": "Au", "relative_intensity": null, "raman_active": false, "kinetic_energy": "Cs 91%"}, {"frequency_cm-1": 48, "symmetry": "B1u (∥ c)", "relative_intensity": 1, "raman_active": false, "kinetic_energy": "Cs 67%, F 24%"}, {"frequency_cm-1": 52, "symmetry": "Ag", "relative_intensity": null, "raman_active": true, "kinetic_energy": "Cs 68%, Ag 20%"}, {"frequency_cm-1": 56, "symmetry": "B1g", "relative_intensity": null, "raman_active": true, "kinetic_energy": "Cs 86%"}, {"frequency_cm-1": 57, "symmetry": "B3u (∥ a)", "relative_intensity": 0, "raman_active": false, "kinetic_energy": "Cs 78%, Ag 16%"}, {"frequency_cm-1": 63, "symmetry": "B2u (∥ b)", "relative_intensity": 3, "raman_active": false, "kinetic_energy": "Cs 63%, Ag 17%, F 16%"}, {"frequency_cm-1": 65, "symmetry": "B2g", "relative_intensity": null, "raman_active": true, "kinetic_energy": "Cs 91%"}, {"frequency_cm-1": 67, "symmetry": "B3u (∥ a)", "relative_intensity": 0, "raman_active": false, "kinetic_energy": "Cs 78%, Ag 19%"}, {"frequency_cm-1": 69, "symmetry": "Ag", "relative_intensity": null, "raman_active": true, "kinetic_energy": "Cs 54%, Ag 39%"}, {"frequency_cm-1": 72, "symmetry": "B1u (∥ c)", "relative_intensity": 2, "raman_active": false, "kinetic_energy": "Cs 71%, Ag 17%"}, {"frequency_cm-1": 75, "symmetry": "B1g", "relative_intensity": null, "raman_active": true, "kinetic_energy": "F 94%"}, {"frequency_cm-1": 84, "symmetry": "B3g", "relative_intensity": null, "raman_active": true, "kinetic_energy": "F 56%, Cs 31%"}, {"frequency_cm-1": 85, "symmetry": "B2g", "relative_intensity": null, "raman_active": true, "kinetic_energy": "F 65%, Ag 18%, Cs 16%"}, {"frequency_cm-1": 86, "symmetry": "Ag", "relative_intensity": null, "raman_active": true, "kinetic_energy": "Ag 52%, F 37%"}, {"frequency_cm-1": 93, "symmetry": "B2g", "relative_intensity": null, "raman_active": true, "kinetic_energy": "F 58%, Cs 30%"}, {"frequency_cm-1": 94, "symmetry": "B1u (∥ c)", "relative_intensity": 0, "raman_active": false, "kinetic_energy": "F 58%, Cs 25%"}, {"frequency_cm-1": 94, "symmetry": "Au", "relative_intensity": null, "raman_active": false, "kinetic_energy": "F 93%"}, {"frequency_cm-1": 99, "symmetry": "B3u (∥ a)", "relative_intensity": 3, "raman_active": false, "kinetic_energy": "Ag 53%, F 35%"}, {"frequency_cm-1": 102, "symmetry": "B1g", "relative_intensity": null, "raman_active": true, "kinetic_energy": "Ag 56%, F 37%"}, {"frequency_cm-1": 105, "symmetry": "Ag", "relative_intensity": null, "raman_active": true, "kinetic_energy": "F 78%, Ag 16%"}, {"frequency_cm-1": 107, "symmetry": "B2u (∥ b)", "relative_intensity": 4, "raman_active": false, "kinetic_energy": "F 67%, Al 19%"}, {"frequency_cm-1": 110, "symmetry": "B3u (∥ a)", "relative_intensity": 6, "raman_active": false, "kinetic_energy": "Ag 47%, F 42%"}, {"frequency_cm-1": 110, "symmetry": "B3g", "relative_intensity": null, "raman_active": true, "kinetic_energy": "F 92%"}, {"frequency_cm-1": 111, "symmetry": "Au", "relative_intensity": null, "raman_active": false, "kinetic_energy": "F 46%, Ag 46%"}, {"frequency_cm-1": 118, "symmetry": "Au", "relative_intensity": null, "raman_active": false, "kinetic_energy": "F 58%, Ag 39%"}, {"frequency_cm-1": 121, "symmetry": "B1u (∥ c)", "relative_intensity": 6, "raman_active": false, "kinetic_energy": "F 60%, Ag 31%"}, {"frequency_cm-1": 132, "symmetry": "B3g", "relative_intensity": null, "raman_active": true, "kinetic_energy": "Ag 65%, F 34%"}, {"frequency_cm-1": 133, "symmetry": "B2g", "relative_intensity": null, "raman_active": true, "kinetic_energy": "F 63%, Ag 37%"}, {"frequency_cm-1": 134, "symmetry": "B3u (∥ a)", "relative_intensity": 2, "raman_active": false, "kinetic_energy": "F 66%, Al 18%"}, {"frequency_cm-1": 139, "symmetry": "B2u (∥ b)", "relative_intensity": 0, "raman_active": false, "kinetic_energy": "F 85%"}, {"frequency_cm-1": 144, "symmetry": "Ag", "relative_intensity": null, "raman_active": true, "kinetic_energy": "F 97%"}, {"frequency_cm-1": 146, "symmetry": "B1u (∥ c)", "relative_intensity": 11, "raman_active": false, "kinetic_energy": "Ag 68%, F 30%"}, {"frequency_cm-1": 150, "symmetry": "Au", "relative_intensity": null, "raman_active": false, "kinetic_energy": "F 85%"}, {"frequency_cm-1": 156, "symmetry": "B2g", "relative_intensity": null, "raman_active": true, "kinetic_energy": "F 99%"}, {"frequency_cm-1": 170, "symmetry": "B2u (∥ b)", "relative_intensity": 0, "raman_active": false, "kinetic_energy": "F 95%"}, {"frequency_cm-1": 171, "symmetry": "B2g", "relative_intensity": null, "raman_active": true, "kinetic_energy": "Ag 67%, F 33%"}, {"frequency_cm-1": 175, "symmetry": "Ag", "relative_intensity": null, "raman_active": true, "kinetic_energy": "F 64%, Ag 36%"}, {"frequency_cm-1": 191, "symmetry": "B2u (∥ b)", "relative_intensity": 2, "raman_active": false, "kinetic_energy": "F 89%"}, {"frequency_cm-1": 193, "symmetry": "B1g", "relative_intensity": null, "raman_active": true, "kinetic_energy": "F 88%"}, {"frequency_cm-1": 200, "symmetry": "B1g", "relative_intensity": null, "raman_active": true, "kinetic_energy": "F 91%"}, {"frequency_cm-1": 204, "symmetry": "B3u (∥ a)", "relative_intensity": 0, "raman_active": false, "kinetic_energy": "F 99%"}, {"frequency_cm-1": 206, "symmetry": "B1u (∥ c)", "relative_intensity": 0, "raman_active": false, "kinetic_energy": "F 98%"}, {"frequency_cm-1": 211, "symmetry": "B3g", "relative_intensity": null, "raman_active": true, "kinetic_energy": "F 100%"}, {"frequency_cm-1": 219, "symmetry": "B2u (∥ b)", "relative_intensity": 4, "raman_active": false, "kinetic_energy": "F 59%, Ag 28%"}, {"frequency_cm-1": 224, "symmetry": "B3u (∥ a)", "relative_intensity": 1, "raman_active": false, "kinetic_energy": "F 98%"}, {"frequency_cm-1": 232, "symmetry": "B1u (∥ c)", "relative_intensity": 2, "raman_active": false, "kinetic_energy": "F 97%"}, {"frequency_cm-1": 233, "symmetry": "Au", "relative_intensity": null, "raman_active": false, "kinetic_energy": "F 86%"}, {"frequency_cm-1": 257, "symmetry": "B1g", "relative_intensity": null, "raman_active": true, "kinetic_energy": "F 88%"}, {"frequency_cm-1": 261, "symmetry": "Ag", "relative_intensity": null, "raman_active": true, "kinetic_energy": "F 100%"}, {"frequency_cm-1": 262, "symmetry": "B3u (∥ a)", "relative_intensity": 1, "raman_active": false, "kinetic_energy": "F 96%"}, {"frequency_cm-1": 266, "symmetry": "B3u (∥ a)", "relative_intensity": 0, "raman_active": false, "kinetic_energy": "F 98%"}, {"frequency_cm-1": 268, "symmetry": "B1u (∥ c)", "relative_intensity": 0, "raman_active": false, "kinetic_energy": "F 99%"}, {"frequency_cm-1": 271, "symmetry": "B3g", "relative_intensity": null, "raman_active": true, "kinetic_energy": "F 88%"}, {"frequency_cm-1": 289, "symmetry": "B1u (∥ c)", "relative_intensity": 8, "raman_active": false, "kinetic_energy": "F 88%"}, {"frequency_cm-1": 310, "symmetry": "B3g", "relative_intensity": null, "raman_active": true, "kinetic_energy": "F 99%"}, {"frequency_cm-1": 310, "symmetry": "Ag", "relative_intensity": null, "raman_active": true, "kinetic_energy": "F 100%"}, {"frequency_cm-1": 311, "symmetry": "B3u (∥ a)", "relative_intensity": 1, "raman_active": false, "kinetic_energy": "F 87%"}, {"frequency_cm-1": 313, "symmetry": "B2g", "relative_intensity": null, "raman_active": true, "kinetic_energy": "F 95%"}, {"frequency_cm-1": 316, "symmetry": "B1g", "relative_intensity": null, "raman_active": true, "kinetic_energy": "F 98%"}, {"frequency_cm-1": 323, "symmetry": "Au", "relative_intensity": null, "raman_active": false, "kinetic_energy": "Al 58%, F 42%"}, {"frequency_cm-1": 326, "symmetry": "B2u (∥ b)", "relative_intensity": 40, "raman_active": false, "kinetic_energy": "F 62%, Al 38%"}, {"frequency_cm-1": 338, "symmetry": "Au", "relative_intensity": null, "raman_active": false, "kinetic_energy": "F 72%, Al 28%"}, {"frequency_cm-1": 338, "symmetry": "B2g", "relative_intensity": null, "raman_active": true, "kinetic_energy": "F 85%, Ag 15%"}, {"frequency_cm-1": 340, "symmetry": "B1u (∥ c)", "relative_intensity": 5, "raman_active": false, "kinetic_energy": "F 58%, Ag 42%"}, {"frequency_cm-1": 343, "symmetry": "B2u (∥ b)", "relative_intensity": 4, "raman_active": false, "kinetic_energy": "F 73%, Al 24%"}, {"frequency_cm-1": 346, "symmetry": "Ag", "relative_intensity": null, "raman_active": true, "kinetic_energy": "F 100%"}, {"frequency_cm-1": 349, "symmetry": "B1g", "relative_intensity": null, "raman_active": true, "kinetic_energy": "F 99%", "motion": "stretches Al–F"}, {"frequency_cm-1": 353, "symmetry": "B2g", "relative_intensity": null, "raman_active": true, "kinetic_energy": "F 98%"}, {"frequency_cm-1": 356, "symmetry": "B2u (∥ b)", "relative_intensity": 29, "raman_active": false, "kinetic_energy": "F 63%, Al 35%"}, {"frequency_cm-1": 360, "symmetry": "B2g", "relative_intensity": null, "raman_active": true, "kinetic_energy": "F 80%, Ag 20%"}, {"frequency_cm-1": 363, "symmetry": "Ag", "relative_intensity": null, "raman_active": true, "kinetic_energy": "F 100%"}, {"frequency_cm-1": 371, "symmetry": "Au", "relative_intensity": null, "raman_active": false, "kinetic_energy": "F 70%, Al 24%"}, {"frequency_cm-1": 381, "symmetry": "Ag", "relative_intensity": null, "raman_active": true, "kinetic_energy": "F 100%", "motion": "stretches Al–F"}, {"frequency_cm-1": 383, "symmetry": "B1u (∥ c)", "relative_intensity": 7, "raman_active": false, "kinetic_energy": "F 78%, Al 20%"}, {"frequency_cm-1": 385, "symmetry": "B3u (∥ a)", "relative_intensity": 0, "raman_active": false, "kinetic_energy": "F 84%, Al 16%"}, {"frequency_cm-1": 391, "symmetry": "B3g", "relative_intensity": null, "raman_active": true, "kinetic_energy": "F 100%", "motion": "stretches Al–F"}, {"frequency_cm-1": 401, "symmetry": "B1u (∥ c)", "relative_intensity": 0, "raman_active": false, "kinetic_energy": "F 79%, Al 20%"}, {"frequency_cm-1": 402, "symmetry": "B3u (∥ a)", "relative_intensity": 7, "raman_active": false, "kinetic_energy": "F 80%, Al 17%"}, {"frequency_cm-1": 405, "symmetry": "B3g", "relative_intensity": null, "raman_active": true, "kinetic_energy": "F 100%", "motion": "stretches Al–F"}, {"frequency_cm-1": 409, "symmetry": "B2g", "relative_intensity": null, "raman_active": true, "kinetic_energy": "F 100%"}, {"frequency_cm-1": 418, "symmetry": "B1u (∥ c)", "relative_intensity": 0, "raman_active": false, "kinetic_energy": "F 99%"}, {"frequency_cm-1": 426, "symmetry": "B1g", "relative_intensity": null, "raman_active": true, "kinetic_energy": "F 100%", "motion": "stretches Al–F"}, {"frequency_cm-1": 429, "symmetry": "B2g", "relative_intensity": null, "raman_active": true, "kinetic_energy": "F 100%"}, {"frequency_cm-1": 475, "symmetry": "B3u (∥ a)", "relative_intensity": 64, "raman_active": false, "kinetic_energy": "F 84%, Ag 16%"}, {"frequency_cm-1": 475, "symmetry": "Ag", "relative_intensity": null, "raman_active": true, "kinetic_energy": "F 84%, Ag 16%"}, {"frequency_cm-1": 527, "symmetry": "B2g", "relative_intensity": null, "raman_active": true, "kinetic_energy": "F 99%", "motion": "stretches Al–F"}, {"frequency_cm-1": 532, "symmetry": "Ag", "relative_intensity": null, "raman_active": true, "kinetic_energy": "F 100%", "motion": "stretches Al–F"}, {"frequency_cm-1": 549, "symmetry": "B1u (∥ c)", "relative_intensity": 2, "raman_active": false, "kinetic_energy": "Al 88%", "motion": "stretches Al–F"}, {"frequency_cm-1": 551, "symmetry": "B2u (∥ b)", "relative_intensity": 8, "raman_active": false, "kinetic_energy": "Al 61%, F 39%", "motion": "stretches Al–F"}, {"frequency_cm-1": 552, "symmetry": "Au", "relative_intensity": null, "raman_active": false, "kinetic_energy": "Al 61%, F 39%", "motion": "stretches Al–F"}, {"frequency_cm-1": 554, "symmetry": "B3u (∥ a)", "relative_intensity": 4, "raman_active": false, "kinetic_energy": "Al 87%", "motion": "stretches Al–F"}, {"frequency_cm-1": 578, "symmetry": "Au", "relative_intensity": null, "raman_active": false, "kinetic_energy": "F 77%, Al 23%", "motion": "stretches Al–F"}, {"frequency_cm-1": 581, "symmetry": "B2u (∥ b)", "relative_intensity": 31, "raman_active": false, "kinetic_energy": "F 80%, Al 20%", "motion": "stretches Al–F"}, {"frequency_cm-1": 582, "symmetry": "B1u (∥ c)", "relative_intensity": 100, "raman_active": false, "kinetic_energy": "Al 62%, F 37%", "motion": "stretches Al–F"}, {"frequency_cm-1": 586, "symmetry": "B3u (∥ a)", "relative_intensity": 78, "raman_active": false, "kinetic_energy": "Al 61%, F 39%", "motion": "stretches Al–F"}, {"frequency_cm-1": 593, "symmetry": "B2u (∥ b)", "relative_intensity": 6, "raman_active": false, "kinetic_energy": "Al 58%, F 42%", "motion": "stretches Al–F"}, {"frequency_cm-1": 594, "symmetry": "Au", "relative_intensity": null, "raman_active": false, "kinetic_energy": "Al 53%, F 47%", "motion": "stretches Al–F"}, {"frequency_cm-1": 601, "symmetry": "B3g", "relative_intensity": null, "raman_active": true, "kinetic_energy": "F 100%", "motion": "stretches Al–F"}, {"frequency_cm-1": 603, "symmetry": "B1g", "relative_intensity": null, "raman_active": true, "kinetic_energy": "F 100%", "motion": "stretches Al–F"}, {"frequency_cm-1": 613, "symmetry": "B1u (∥ c)", "relative_intensity": 0, "raman_active": false, "kinetic_energy": "Al 58%, F 42%", "motion": "stretches Al–F"}, {"frequency_cm-1": 660, "symmetry": "B3u (∥ a)", "relative_intensity": 3, "raman_active": false, "kinetic_energy": "Al 60%, F 40%", "motion": "stretches Al–F"}]}}, "structure": {"cell": {"a": 7.346, "b": 7.231, "c": 10.349}, "sites": [["Cs", "4c", 0.0271, 0.25, 0.3701], ["Ag", "4c", 0.2062, 0.25, 0.7453], ["Al", "4a", 0, 0, 0], ["F", "4c", 0.0457, 0.25, 0.0034], ["F", "4c", 0.4526, 0.25, 0.8384], ["F", "8d", 0.1237, 0.516, 0.8501], ["F", "8d", 0.2083, 0.5376, 0.0872]], "relaxed_in": "r²SCAN", "starting_structure": "a measured one from the Crystallography Open Database"}, "ground_state": {"method": "r²SCAN", "program": "dft", "energy_above_hull_meV_per_atom": 0, "magnetic_order": "antiferromagnetic"}, "notes_on_the_results": {"notes": ["No line or strength counts as a value, since the structure is unstable.", "The Born charges, as means over directions and each element's atoms, are 1.34 for Cs, 2.36 for Ag, 3.11 for Al and −1.14 for F. A line's dipole needn't follow from the mean Born charges, since their principal values run from 1.93 to 3.10 for Ag and from −2.30 to −0.45 for F.", "An imaginary frequency means that in r²SCAN the crystal would distort along that vibration. Moving the atoms along the vibration at 43i cm⁻¹ would lower the space group to P2_12_12_1.", "The remaining notes are on the crystal's structure and ground state.", "Without a U, the gap in r²SCAN of a compound with moments on an open d shell can be several times too narrow."]}, "run_times": {"this_property": ["r²SCAN finite-difference Γ-point phonons with their ground state (36 atoms, 54 k-points, spin-polarised): 41 min on 16 vCPUs (Intel Xeon).", "r²SCAN single point with Berry-phase polarisation, 32 runs (36 atoms, 100 k-points, spin-polarised): 51 s to 3.6 min each on 16 vCPUs (Intel Xeon), summing to 65 min.", "HSE06 single point (36 atoms, 3×3×3 k-mesh, spin-polarised): 6.5 min on 16 vCPUs (Intel Xeon).", "HSE06 DFPT permittivity and Born charges with their ground state (36 atoms, 3×3×3 k-mesh, further k-points of its own for the field's response, spin-polarised): 46 min on 32 vCPUs (Intel Xeon).", "Together these used 55 vCPU-hours."]}}